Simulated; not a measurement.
{"fragment": "Mo(N(CH3)2)4", "formula": "MoC8H24N4", "covered_by": "H*, 8 in the cell, or 4.6 a nm²", "face": "Mo(110)", "about": "Part of a network of reactions for the thermal atomic layer deposition of Mo on itself. The slab was cut from the crystal at rev-vdW-DF2's lattice (a = 3.149 Å), and is 6.7 Å thick, with its lowest 50% of atoms held. In rev-vdW-DF2's tests of this slab with Cl, CO and an adatom, a finer k-mesh than the energies' moved an energy of adsorption by up to 0.03 eV (1.5%), a wider cell (where the site was the same) by 0.02 eV (0.8%), and more held layers by 0.02 eV (0.9%), where the percentages are of those energies' mean size. ", "method": "Plane-wave PAW DFT in our DFT code. rev-vdW-DF2 made the structures and vibrations, from starts that learned potentials proposed, and r²SCAN+rVV10, optB88-vdW and RPBE are single points on those structures. optB88-vdW is close kin to rev-vdW-DF2, so their agreement shows little. RPBE has no dispersion, so it binds large fragments too weakly, to the slab and to each other. A star marks what is adsorbed. Energies are electronic, with no zero-point energy unless they say so. PET-MAD ran with D3 dispersion. The slab is Mo100, with its lowest 50 atoms held, in a cell of 1.75 nm² by 25 Å, with a dipole correction. Its k-mesh is 2×2 shifted for structures and 3×3 for energies, which are extrapolated from a Gaussian smearing of 0.2 eV. Each energy had a search for lower electronic states. rev-vdW-DF2's also tested for a magnet, and the other methods have spin only where it found one. In a bond or a structure the slab's atoms are marked (s) and the layer's (l), and z is from the slab's highest atom under the layer alone. Atoms count as bonded within 1.22 times the sum of their covalent radii plus 0.1 Å, and hollows of different stacking aren't told apart. Wavenumbers are with the slab held still, so by the reduced mass the stretch of a bond to one of its atoms is too low, by up to about half where that atom is much the lighter. The layer is held still too, so the stretch of a heavy atom's bond to one of its light atoms can be several times too low. The layer's copies are spectators, and whatever the equation names is added to them. Every structure has that same count, which stay whole on the slab but are arranged anew, and its energy is taken against the layer alone, as its own search arranged it, which needn't be the lowest way. What is added can squeeze the spectators into the rest of a small cell, which can cost more than on a wide face at this coverage. Only a metal atom that is added, bare or in a complex, may bond to spectators, and not if one of its ligands is their like. Any other bond to one counts as another species, and so as another step. Whether such a layer would form, or last at a process's temperature, isn't tested here.", "the_layer_alone_in_rev-vdW-DF2": {"copies_by_their_bonds": {"H to 3 Mo": 8}}, "known_errors": ["Against 9 binding energies of H, O and small molecules on Ru, Rh and Ir, derived from measurements, the mean absolute error was 0.33 eV (29% of the mean size) in rev-vdW-DF2, 0.49 (43%) in r²SCAN+rVV10, 0.33 (29%) in optB88-vdW and 0.29 (25%) in RPBE. In rev-vdW-DF2, all of them were too strong. RPBE's error is mostly that of NH₃ and two alkanes, which it binds too weakly or not at all. In rev-vdW-DF2, 7 differences between them of over 0.2 eV (0.61 on average) were 25% off, and 100% had the right sign. So rev-vdW-DF2 missed our pass mark (0.2 eV and 25%, with differences under 50% off and 85% right in sign). Trends between faces are barely tested. No measured case had a halogen, a precursor or a large ligand, or was on Mo or a compound.", "In all 26 whole reactions that were checked against tabulated enthalpies (of metal halides, carbonyls and RuO₄), all four methods put the way from the gaseous precursor to the film too far uphill, by a mean 1.6 to 1.9 eV a molecule (47% to 57% of the mean size). Their spread doesn't show this error, and how it's shared among the steps is unknown.", "That check is of clean faces. Among spectators only two values were checked, water's binding among O on Ru and CO's barrier to burning among O on Rh (with 0.44 of a layer, against the measured 0.5), and the mean absolute error was 0.18 eV (20% of the mean size) in rev-vdW-DF2, 0.33 (37%) in r²SCAN+rVV10, 0.18 (21%) in optB88-vdW and 0.27 (30%) in RPBE. These are too few for a pass.", "A lower arrangement may exist. A fragment that is no step's reactant has seldom had such a start.", "Of 161 random states and tops on covered faces, a search twice as long from another seed found one lower by over 0.1 eV for 29 (18%), by 1.12 eV at most, and only a higher one for 25. It found one for 1 of the 2 that had none.", "In 14 random cases with no spin in the narrower cells, VASP's r²SCAN+rVV10 gave the saddles' heights over their two ends within 0.008 eV of this program's on average (1.0% of their mean size), and 0.04 eV at worst."], "search": "The learned potential PET-MAD relaxed 56 starts, and then 32 changes to the lowest. The starts brought the free molecule down onto the layer or into a hole in it, or took its poses from the clean face, so a lower form may lie behind a barrier. Some were set aside, as it broke up (2 starts). Another learned potential relaxed the lowest again. DFT relaxed 4 of the proposed structures.", "reaction": "Mo(N(CH3)2)4(g) → Mo(N(CH3)2)4*", "its_energy_eV": {"covered": {"rev-vdW-DF2": -3.81, "r²SCAN+rVV10": -4.21, "optB88-vdW": -3.8, "signs": "agree"}, "clean": {"rev-vdW-DF2": -4.01, "r²SCAN+rVV10": -4.4, "optB88-vdW": -3.98, "RPBE": -0.48}}, "rise_from_the_clean_face_eV": {"rev-vdW-DF2": 0.2, "r²SCAN+rVV10": 0.19, "optB88-vdW": 0.18, "signs": "differ, but only by RPBE's"}, "entrance": "PET-MAD pressed the molecule through the layer onto the slab and lifted it off in several ways, and DFT relaxed only the highest point of the lowest one or two, with the height of its centre held and springs that keep its bonds from stretching far, which can raise it. A point whose layer then moved by over 0.8 Å is passed over, so the easiest way in may be lower. It lay 2.3 Å from the slab, and at -1.15 eV against the free molecule in rev-vdW-DF2. So no clear barrier over the gas was seen, but the potential may hide one further in.", "in_rev-vdW-DF2": {"bonded": "Mo to 3 Mo; N to 1 Mo (×3)", "bonded_on_the_clean_face": "Mo to 4 Mo; N to 1 Mo (×3)", "bonds_to_the_slab_Å": {"Mo1–Mo(s)": [2.69, 2.87, 2.88], "N6–Mo(s)": [2.22], "N15–Mo(s)": [2.22], "N24–Mo(s)": [2.18]}, "own_bonds_Å": {"Mo1–N6": 2.09, "C2–N6": 1.47, "N6–C7": 1.48, "Mo1–N15": 2.11, "C11–N15": 1.48, "N15–C16": 1.47, "Mo1–N24": 2.17, "C20–N24": 1.48, "N24–C25": 1.47, "Mo1–N33": 2.04, "C29–N33": 1.46, "N33–C34": 1.45}, "bader_charge_e": -0.53, "bader_charges_e": {"Mo1": 1.36, "C2": 0.28, "N6": -1.09, "C7": 0.29, "C11": 0.29, "N15": -1.09, "C16": 0.28, "C20": 0.27, "N24": -1.07, "C25": 0.27, "C29": 0.32, "N33": -1.03, "C34": 0.34}, "work_function_eV": {"the_layer_alone": 4.85, "with_it": 3.5}, "wavenumbers_cm-1": "48 62 64 74 100 107 114 118 140 159 171 173 182 197 205 207 216 235 240 242 251 261 269 279 283 296 319 326 332 350 363 408 458 468 475 502 510 515 530 883 885 889 920 977 983 984 1017 1021 1037 1040 1050 1072 1078 1081 1091 1093 1100 1102 1119 1165 1167 1172 1205 1326 1353 1360 1365 1370 1374 1380 1386 1390 1390 1397 1402 1404 1409 1412 1414 1420 1427 1431 1434 1442 1450 1453 1469 2541 2702 2743 2845 2849 2856 2867 2867 2876 2882 2899 2911 2917 2925 2929 2935 2983 2995 3005 3012 3040 3046 3049 3108", "to_the_nearest_spectators_Å": ["H21–H(l) 2.16", "H9–H(l) 2.73", "H8–H(l) 2.97"], "structure_Å": "Mo1 0.00 0.00 2.44; C2 -0.83 2.89 2.85; H3 -1.81 2.52 2.52; H4 -0.73 3.93 2.46; H5 -0.79 2.95 3.95; N6 0.27 2.07 2.31; C7 1.50 2.53 3.00; H8 1.66 3.60 2.77; H9 2.38 1.98 2.65; H10 1.41 2.40 4.09; C11 -1.88 -2.30 2.99; H12 -2.86 -2.79 2.80; H13 -1.11 -2.97 2.59; H14 -1.73 -2.19 4.08; N15 -1.86 -0.98 2.32; C16 -3.05 -0.27 2.82; H17 -3.97 -0.72 2.38; H18 -3.05 0.79 2.53; H19 -3.15 -0.36 3.92; C20 1.67 -2.58 2.90; H21 2.51 -3.20 2.54; H22 1.71 -2.58 4.00; H23 0.74 -3.07 2.58; N24 1.79 -1.22 2.33; C25 3.13 -0.74 2.67; H26 3.40 -0.91 3.73; H27 3.90 -1.35 2.11; H28 3.27 0.32 2.43; C29 -0.92 0.56 5.25; H30 -1.70 0.99 4.61; H31 -1.40 -0.18 5.92; H32 -0.54 1.38 5.90; N33 0.16 -0.04 4.48; C34 1.18 -0.46 5.43; H35 0.77 -1.20 6.15; H36 2.05 -0.90 4.95; H37 1.53 0.41 6.03; Mo(s) -1.44 -0.97 0.14; Mo(s) 1.25 -0.91 0.24; Mo(s) 0.43 1.66 0.14; H(l) 3.47 -4.43 1.04; H(l) 4.57 2.55 1.10; H(l) 2.53 5.90 1.10"}, "doubts": ["Some of these results are doubtful; see the notes after them."], "notes_on_the_results": {"doubts": ["In rev-vdW-DF2 1 of 4 starts of Mo(N(CH3)2)4* on the clean face didn't stay as they were. The lowest of those became Mo(N(CH3)2)3* + N(CH3)2*, 0.15 eV above the given state, which may be short-lived."]}, "run_times": ["a search for a fragment's layers with the learned potential PET-MAD (142 atoms): 2,122 s on 16 vCPUs (AMD EPYC).", "anneals by molecular dynamics, and relaxations with a learned potential, and not DFT (108 atoms): 107 s on one shared H100.", "relaxations with a learned potential, and not DFT, 2 runs (108 to 145 atoms): 2 s each on one shared H100.", "rev-vdW-DF2 relaxation of a slab in our DFT code, 8 runs (108 to 145 atoms): 71 to 681 s each on 16 vCPUs (AMD EPYC).", "rev-vdW-DF2 single point on a slab in our DFT code, with a search for lower electronic states, 4 runs (108 to 145 atoms): 48 to 774 s each on 16 vCPUs (AMD EPYC).", "a search for a fragment's poses with the learned potential PET-MAD (137 atoms): 849 s on 16 vCPUs (AMD EPYC).", "a search for a fragment's poses among spectators with the learned potential PET-MAD, 2 runs (145 atoms): 1,046 to 1,140 s each on 16 vCPUs (AMD EPYC).", "a run of our DFT code that needed more memory, 3 runs (108 to 145 atoms): 192 to 631 s each on 16 vCPUs (AMD EPYC, Intel Xeon).", "rev-vdW-DF2 single point on a slab in our DFT code, with a search for lower electronic states, 4 runs (108 to 145 atoms): 205 to 595 s each on 32 vCPUs (AMD EPYC, Intel Xeon).", "r²SCAN+rVV10 single point on a slab in our DFT code, with a search for lower electronic states, 3 runs (108 to 145 atoms): 216 to 428 s each on 16 vCPUs (AMD EPYC).", "optB88-vdW single point on a slab in our DFT code, with a search for lower electronic states, 3 runs (108 to 145 atoms): 85 to 126 s each on 16 vCPUs (AMD EPYC).", "RPBE single point on a slab in our DFT code, with a search for lower electronic states, 3 runs (108 to 145 atoms): 67 to 84 s each on 16 vCPUs (AMD EPYC).", "rev-vdW-DF2 force constants of an adsorbate by finite differences in our DFT code, 7 runs (145 atoms): 996 to 1,318 s each on 16 vCPUs (AMD EPYC).", "rev-vdW-DF2 relaxation with a molecule's height held in our DFT code, with the learned potential PET-MAD choosing the steps, 2 runs (145 atoms): 744 to 1,256 s each on 16 vCPUs (AMD EPYC).", "r²SCAN+rVV10 single point on a slab in our DFT code, with a search for lower electronic states (145 atoms): 448 s on 32 vCPUs (AMD EPYC).", "optB88-vdW single point on a slab in our DFT code, with a search for lower electronic states (145 atoms): 315 s on 32 vCPUs (AMD EPYC).", "RPBE single point on a slab in our DFT code, with a search for lower electronic states (145 atoms): 315 s on 32 vCPUs (AMD EPYC)."]}